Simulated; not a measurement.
{"formula": "FeP2O7", "space_group": "P2_1/m", "property": "electric field gradients and quadrupole couplings", "method": {"name": "r²SCAN+U (U = 2.5 eV on Fe)", "program": "dft", "known_error": "In our tests on 74 crystals, none a known magnet or with a U, 83 quadrupole couplings lay typically 10% from the measured ones, but small ones can be far off, and in four salts with nearly degenerate d orbitals Fe's Mössbauer splittings were mostly 1.6 to 3 times too large."}, "notes": ["The gradients are for atoms at rest. Vzz is the tensor's principal value of largest size. A coupling is the size of eQVzz/h, for the isotope's tabulated quadrupole moment Q (Stone, IAEA, INDC(NDS)-0833, 2021). A site's number counts its element's sites in the structure's order.", "The gradients are those of the magnetic state, whose order, uneven filling of the orbitals or slight distortion can give a site a gradient or an asymmetry that the structure's symmetry forbids. Where it makes a site's atoms differ, the largest is given. An NQR line leaves out the hyperfine field of that order, which would split it.", "The remaining notes are on the crystal's structure and ground state.", "r²SCAN+U can choose the wrong magnetic order, or give one to a crystal that really has none."], "caution": "Some of these results are doubtful; see the notes after them.", "structure": {"cell": {"a": 6.749, "b": 5.28, "c": 8.37, "beta": 108.99}, "sites": [["Fe", "2e", 0.2041, 0.25, 0.2724], ["P", "2e", 0.1178, 0.25, 0.8408], ["P", "2e", 0.4456, 0.25, 0.6833], ["O", "2e", 0.1371, 0.25, 0.0244], ["O", "2e", 0.2618, 0.25, 0.5215], ["O", "2e", 0.3526, 0.25, 0.8364], ["O", "4f", 0.0126, 0.0138, 0.7485], ["O", "4f", 0.4205, 0.5152, 0.2941]], "relaxed_in": "r²SCAN+U (U = 2.5 eV on Fe)", "starting_structure": "a calculated one from the Alexandria database"}, "values": {"sites": {"Fe": {"Vzz_1e21_V_per_m2": 1.27, "asymmetry": 0.23}, "P1": {"Vzz_1e21_V_per_m2": 4.34, "asymmetry": 0.07}, "P2": {"Vzz_1e21_V_per_m2": 4.24, "asymmetry": 0.28}, "O1": {"Vzz_1e21_V_per_m2": 9.01, "asymmetry": 0.56, "Vzz_axis": "towards a neighbouring P", "isotope": "17O", "quadrupole_coupling_size_MHz": 5.58, "highest_NQR_line_MHz": 1.59}, "O2": {"Vzz_1e21_V_per_m2": 7.85, "asymmetry": 0.53, "Vzz_axis": "towards a neighbouring P", "isotope": "17O", "quadrupole_coupling_size_MHz": 4.86, "highest_NQR_line_MHz": 1.39}, "O3": {"Vzz_1e21_V_per_m2": 13.2, "asymmetry": 0.32, "Vzz_axis": "at 24° to its shortest bond (to P)", "isotope": "17O", "quadrupole_coupling_size_MHz": 8.19, "highest_NQR_line_MHz": 2.41}, "O4": {"Vzz_1e21_V_per_m2": 7.4, "asymmetry": 0.75, "Vzz_axis": "towards a neighbouring P", "isotope": "17O", "quadrupole_coupling_size_MHz": 4.58, "highest_NQR_line_MHz": 1.26}, "O5": {"Vzz_1e21_V_per_m2": 8.09, "asymmetry": 0.97, "isotope": "17O", "quadrupole_coupling_size_MHz": 5.01, "highest_NQR_line_MHz": 1.33}}}, "ground_state": {"method": "r²SCAN+U", "program": "dft", "energy_above_hull_meV_per_atom": 105, "magnetic_order": "ferromagnetic", "kind_of_order_is_decided_in_this_method": false}, "notes_on_the_results": {"notes": ["By Löwdin's projections, O1's p orbital along the axis of Vzz holds 1.59 electrons, and the two across it 1.76 each on average; O3's p orbital along the axis of Vzz holds 1.48 electrons, and the two across it 1.80 each on average; O5's p orbital along the axis of Vzz holds 1.59 electrons, and the two across it 1.74 each on average. These counts move charge from anions to cations, so they compare only between sites with like neighbours, and to about 0.03 electron. In our tests such counts followed large changes of a gradient, but not always those of about 10%.", "At Fe, P1 and P2, a coarser mesh of k-points may change the gradient by up to a quarter, or by 0.04 × 10²¹ V/m² where it is small.", "Where the asymmetry is near 1, Vzz's sign and axis say little.", "The remaining notes are on the crystal's structure and ground state.", "Another structure of this formula, one from the Materials Project in space group P2_1/c, lies 8 meV per atom below the crystal.", "The magnetic order is undecided, since the lowest states are too close to rank with confidence.", "The electrons with a U may settle in several states, and this is the lowest that a search found in this cell.", "The crystal comes out as a metal with its U, which suits insulators: a U favours moments, and an order of charges or orbitals that would open a gap can be missed."]}, "run_times": {"this_property": ["r²SCAN+U single point with electric field gradients, 2 runs (20 atoms, spin-polarised): 62 s (300 k-points) and 86 s (700 k-points) on 16 vCPUs (AMD EPYC).", "r²SCAN+U single point (20 atoms, 320 k-points, spin-polarised): 57 s on 16 vCPUs (AMD EPYC).", "Together these used 55 vCPU-minutes."]}}